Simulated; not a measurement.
{"formula": "Mg2PtSn2", "space_group": "C2/m", "property": "Bader charges", "method": {"name": "r²SCAN, with Bader's analysis of the density", "program": "our DFT code", "known_error": "In our tests on over 100 crystals, our DFT code's and VASP's mean charges of an element differed by 0.01 e in the median, and by about 0.3 e at most, in perchlorates, where our DFT code's match a calculation with all the electrons."}, "notes": ["Sites are numbered by element in the order of the structure's list, and are given only where an element's atoms differ by 0.05 e or more.", "A Bader charge is not an oxidation state: in a salt it's usually smaller, and in an alloy it also counts how the atoms share the space.", "Our own script averages the atoms' charges, and gives any maximum of the density on a bond between two like atoms of a non-metal or metalloid to those atoms.", "Electrons between the atoms, as in an electride, count as an atom's unless the density has a maximum there.", "The values leave out spin–orbit coupling.", "The remaining notes are on the crystal's structure and ground state.", "r²SCAN puts grey tin, the reference for Sn, about 0.1 eV per atom too far below white tin, the metal (against the real difference in Mehl et al., arXiv:2010.07168). So a metal's formation energy can be about 0.1 eV too high for each Sn atom, as our fit to measured intermetallics also finds, with a wide scatter. That changes its energy above the hull only where elemental Sn is a competing phase."], "caution": "The crystal's structure or ground state is in some doubt; see the notes after the results.", "structure": {"cell": {"a": 9.764, "b": 4.186, "c": 11.518, "beta": 110.74}, "sites": [["Mg", "4i", -0.0259, 0, 0.302], ["Mg", "4i", 0.1892, 0, 0.1543], ["Pt", "4i", 0.3053, 0, 0.6837], ["Sn", "4i", 0.3405, 0, 0.4541], ["Sn", "4i", 0.4544, 0, 0.104]], "relaxed_in": "r²SCAN", "starting_structure": "a guess, made by putting other elements into a known structure and scaling its cell"}, "values": {"mean_charges_e": {"Mg": 1.57, "Pt": -2.26, "Sn": -0.43}, "charges_of_unlike_sites_e": {"Sn1": 0.18, "Sn2": -1.04}, "mean_basin_volumes_Å3": {"Mg": 7.2, "Pt": 33.1, "Sn": 31.3}}, "ground_state": {"method": "r²SCAN", "program": "our DFT code", "energy_above_hull_meV_per_atom": 80, "magnetic_order": "none"}, "notes_on_the_results": {"notes": ["The remaining notes are on the crystal's structure and ground state.", "The crystal's relaxation moved far from the starting structure."]}, "run_times": {"this_property": ["Our DFT code, r²SCAN single point with Bader charges (10 atoms, 432 k-points): 14 s on 16 vCPUs (AMD EPYC)."]}}